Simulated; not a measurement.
{"film": "amorphous In–Ga–Zn oxide (In:Ga:Zn = 3:2:1)", "defect": "an oxygen vacancy", "series": "Oxygen vacancies in amorphous In–Ga–Zn oxide (In:Ga:Zn = 3:2:1), from site to site", "method": "Plane-wave PAW DFT in our DFT code, at the one k-point (¼, ¼, ¼) and at the film's own fixed lattice. r²SCAN found the structures, with the middle of a smooth cutoff at 330 eV in the searches and then at 540 eV. HSE06, DD-PBE0 and HISS are single points at those structures, at 510 eV. DD-PBE0 has 1/ε∞ = 0.267 of exact exchange, by the film's calculated ε∞, and HISS is a double range-separated hybrid. An even number of electrons was relaxed without spin, and then tested for a lower magnetic state in r²SCAN, but in the hybrids only at saddles with a narrow gap. \"HSE06, relaxed\" is no single point, but has each structure converged again in HSE06. At each charge DFT relaxed starting structures about the site, and for a full shell that stayed there a learned potential proposed more. The lowest form at the site was taken, which needn't be the lowest in the cell. Where hops were searched, it then settled, step by step, into any lower minimum that it reaches with its electrons kept, either over less than 0.2 eV or, if that minimum is no hop away, by a way no higher than its lowest hop. Values are for the settled form unless they say otherwise. A vacancy lies at that O site of the perfect film which is left over when all O are matched to those by the least movement, so it can move while trapped electrons stay on some of the same metals. An ionised one often settles at another site, and its main level then includes that move. Annealing, which wasn't done, would let an ionised one find lower sites and the glass close up further about it, and so raise its levels. A formation energy has the Fermi level at the conduction edge, counts O from ½O₂ and H from ½H₂ at rest, and has Kumagai and Oba's correction for a charge's images. A level (q/q′) is the Fermi level at which those charges tie. Levels are counted from the same method's conduction edge in the perfect cell, with its atoms at rest, so a negative one is in the gap and a positive one in the band. That edge is at Γ, from a 2×2×2 mesh. Electrons that spread over more than a quarter of the atoms are the band's, and give no value. Atoms' shares and charges, lengths and harmonic wavenumbers are r²SCAN's. A free energy adds the ideal gas and three modes for each atom that comes or goes, and no other change in the film's vibrations or edges. To see whether the glass itself had relaxed, each full shell's form was undone, with any missing O put back in the best of up to 25 holes. A form one hop away wasn't, and may include such a gain. It's the end of one of the lowest few hops, and others may end lower. In, Ga and Zn count as bonded to O within 2.65, 2.35 and 2.5 Å, and to H within 2.45, 2.2 and 2.25. A bond to O is broken or made if it passes that by 0.15 Å on both sides. Coordinates are in Å from the O, the vacant site, the H or the middle of two H.", "film's_making": "The film is modelled by 8 cubic, periodic and stoichiometric cells of 174 atoms, with no surface and no hydrogen of their own. A learned potential cooled each from a melt, at 10 K/ps from 1,900 to 700 K, at no pressure. r²SCAN relaxed the cells to zero pressure, though a cube keeps a shear stress of about 1 GPa, and aged them: it put a vacancy (neutral, and +2) or a proton at each O, or a hydride beside each metal atom, relaxed, undid that and relaxed again, and kept any form that was over 0.04 eV lower with no O–O or metal–metal bond. A wider search can still find lower ones. A sputtered or ALD film isn't made so, and its structure may differ.", "known_errors": "At 34 sites r²SCAN's search was repeated with twice the effort and another seed. Of their 60 forms, 49 kept their energy within 0.05 eV. Seven came out lower, by up to 0.4 eV (about 30% of r²SCAN's gap), and four higher, by up to 0.75. Forms in five compositions were relaxed again in cells eight times as large, in r²SCAN at the lower cutoff and with no new search. Some bare vacancies then gave their electrons to the band, and fell by 0.4 to 1.5 eV (30% of r²SCAN's gap or more), so the small cell can hold forms that a film wouldn't. They were all three neutral ones whose filled level lay within 0.3 eV of the conduction edge, three of 13 from there to 0.7, and seven of nine at +1 within 0.6, but none of 13 deeper forms. With electrons kept at the defect, 39 levels moved by 0.05 eV (root mean square; 4% of that gap), and 81 formation energies by 0.06, but 20 others, in which more than five atoms move over 0.5 Å, by 0.18 (15%). At the same structures, 16 r²SCAN levels differed in VASP by 0.04 eV, and 40 formation energies by 0.07 (root mean squares; 3 and 5% of the gap). From each method's conduction edge, 29 levels lay on average 0.57 eV higher in r²SCAN than in the RPA with G₀W₀'s edge, and 0.40 higher in HSE06 (19 and 14% of G₀W₀'s gap). DD-PBE0's and HISS's differed from the RPA's by 2 and 5% of it (root mean squares), though their gaps are 17% wider. Where the ionised vacancy barely stays at its site, how far it settles depends on the search. ", "lab_check": "We found no measured thermodynamic level or formation energy of this defect in an amorphous film, so those and their trends with composition are unchecked. In crystalline ZnO, each method makes the vacancy deep, with no stable +1 charge, as is observed. Its filled level's depth there was 32% (1.0 eV) less than its absorption peak's energy in HSE06, which misses our bar of 0.8 eV, and 9 to 11% less in DD-PBE0 and HISS. With no bar set, 53 neutral vacancies' filled levels in amorphous InGaZnO₄ were compared with the mean optical depths of states in two sorts of transistor, which were put down to vacancies only by comparison with DFT. On average HSE06's were 17 and 31% too shallow, DD-PBE0's 36 and 13% too deep, and HISS's within 15%. HSE06's gap of amorphous InGaZnO₄ is 21% under measured ones, and DD-PBE0's and HISS's are 8 to 9% over.", "cell": {"atoms": "In36 Ga24 Zn12 O102", "side_Å": 12.98, "film's_density_g/cm³": 6.15}, "site": "cell 5, site 117 (In2GaZn), an O that was chosen at random, apart from its cell's others", "that_O_in_the_perfect_film": {"its_metals_(and_how_many_O_each_has)": "Ga at 1.90 Å (5 O), Zn at 1.99 Å (5 O), In at 2.17 Å (5 O), In at 2.28 Å (6 O)", "Bader_charge_e": -1.3, "electron's_potential_energy_over_the_mean_at_O_eV": 0.07, "atoms_within_3.5_Å_xyz": "O 0.00 0.00 0.00; Ga -0.74 -1.69 -0.43; Zn -1.31 1.12 -0.99; In 1.73 1.29 0.22; In -0.69 -0.53 2.11; O 0.45 -2.30 1.07; O 0.07 2.62 0.06; O -1.72 -0.65 -1.94; O -2.16 -1.47 0.87; O 1.15 -0.08 2.85; O 3.06 -0.27 0.52; O 0.85 0.32 -3.18; O -2.91 1.59 0.07; In 2.26 -1.60 1.92"}, "cell's_gap_eV": {"r²SCAN": 1.36, "HSE06": 2.47, "DD-PBE0": 3.33, "HISS": 3.4, "HSE06, relaxed": 2.52}, "calculated_static_permittivity_in_the_correction": 14.0, "charges": [{"charge": "+2", "starting_structures": "22, of which 10 went to another place or bonding", "film's_change": {"furthest_move": "O by 1.36 Å", "move_over_0.5_Å": "9 O, 2 In and 1 Ga", "bonds_broken": "4 In–O, 3 Ga–O and 2 Zn–O", "bonds_made": "7 In–O and 2 Ga–O"}, "atoms_within_3.5_Å_xyz": "O -0.31 1.39 0.49; O 0.84 -1.22 0.38; Ga -0.65 -1.87 -0.48; In -0.75 -0.27 1.96; Zn -1.53 1.15 -1.01; In 1.82 1.08 0.54; O -1.58 -0.66 -1.79; O -1.86 -1.70 0.90; O 1.17 0.09 2.68; O 0.87 0.31 -3.19; In 2.17 -1.70 2.02", "formation_energy_eV": {"r²SCAN": 2.32, "HSE06": 2.65, "DD-PBE0": 3.44, "HISS": 3.95, "HSE06, relaxed": 2.7}, "of_which_the_images'_correction_in_r²SCAN_eV": 0.34}, {"charge": "+1", "starting_structures": "3, of which 3 gave electrons to the conduction band", "no_form": "r²SCAN found none here, and the hybrids weren't tried."}, {"charge": "0", "starting_structures": "72, of which 60 gave electrons to the conduction band and 5 went to another place or bonding", "trapped_electrons": {"of_the_highest_filled_level": "In with 3 O has 17% (and gains 0.59 e), Ga with 4 O has 15% (and gains 0.45 e)", "closest_of_those_metals": "In–Ga at 3.17 Å, against 3.93 in the perfect film"}, "film's_change": {"furthest_move": "In by 0.88 Å", "move_over_0.5_Å": "1 In", "bonds_broken": "1 In–O"}, "atoms_within_3.5_Å_xyz": "In 1.40 0.84 -0.47; Ga -0.66 -1.58 -0.45; Zn -1.55 1.21 -1.08; O -0.15 2.31 -0.04; In -0.72 -0.56 2.26; O 0.47 -2.19 1.08; O -2.08 -1.33 0.85; O -1.73 -0.56 -1.91; O 2.99 -0.29 0.40; O 1.11 -0.14 2.97; O 0.88 0.33 -3.08; In 2.30 -1.49 1.93; O -3.02 1.61 0.11", "trapped_electrons'_Kohn–Sham_level_eV": {"r²SCAN": -0.3, "HSE06": -0.75, "DD-PBE0": -1.5, "HISS": -1.17, "HSE06, relaxed": -0.98}, "formation_energy_eV": {"r²SCAN": 4.22, "HSE06": 4.01, "DD-PBE0": 4.08, "HISS": 4.55, "HSE06, relaxed": 4.0}}], "level_(+2/0)_from_the_conduction_edge_eV": {"r²SCAN": 0.95, "HSE06": 0.68, "DD-PBE0": 0.32, "HISS": 0.3, "HSE06, relaxed": 0.65}, "stable_charge_at_the_conduction_edge,_before_any_hop": {"r²SCAN": "+2", "HSE06": "+2", "DD-PBE0": "+2", "HISS": "+2", "HSE06, relaxed": "+2"}, "those_methods_agree_on_it": true, "notes": ["At charge 0, r²SCAN's search found a way under 0.2 eV high on which it gives electrons to the conduction band.", "At charge 0, the first starts gave no form, so further ones moved metals or an O by 1 to 3 Å, and how fast this one arises is unknown.", "At charge 0, a start in which the vacancy went to another site lay 1.4 eV lower in the search."], "note_on_the_runs": "A run of rough relaxations has up to four, with the time of all and the steps of the longest.", "run_times": ["rough r²SCAN relaxations of a search, in our DFT code, 38 runs (173 to 174 atoms): 57 to 1,582 s each on 4 vCPUs (AMD EPYC, Intel Xeon).", "relaxations with a learned potential, and not DFT, 2 runs (173 atoms): 8 to 9 s each on one shared H100.", "r²SCAN relaxation and single point, in our DFT code, 4 runs (173 to 174 atoms): 168 to 685 s each on 8 vCPUs (AMD EPYC, Intel Xeon).", "single points in HSE06, DD-PBE0, HISS, with the search for lower states, in our DFT code, 3 runs (173 to 174 atoms): 41 to 44 s each on one H100.", "HSE06 relaxation and single point, in our DFT code, 3 runs (173 to 174 atoms): 23 to 25 s each on one H100.", "the molecule O₂ in each method, in our DFT code (2 atoms): 291 s on 8 vCPUs (AMD EPYC).", "r²SCAN force constants by finite differences, in our DFT code (174 atoms): 321 s on 8 vCPUs (Intel Xeon).", "single points in r²SCAN, HSE06, DD-PBE0, HISS, with the search for lower states, in our DFT code (174 atoms): 139 s on one H100.", "single points in HSE06, with the search for lower states, in our DFT code (174 atoms): 41 s on one H100."]}